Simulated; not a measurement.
{"formula": "Hg2V2O7", "space_group": "Pnma", "property": "elastic stiffness", "method": {"name": "r²SCAN, from the stresses under strains of about 1% with the atoms relaxed, at 0 K", "program": "dft", "known_error": "In our tests of r²SCAN on semiconductors and insulators without moments, the bulk modulus was typically 6% from the measured one (167 crystals), and the shear modulus 4%, mostly too high (57)."}, "notes": ["The constants are the independent ones, in Voigt's notation, with x along a and y in the plane of a and b.", "The first three moduli are a polycrystal's, as Hill's means of Reuss's and Voigt's bounds, and they give the sound speeds and the Debye temperature. The hydrostatic bulk modulus is a single crystal's, in the limit of zero pressure. The minimum conductivity is Cahill's estimate of what vibrations alone would carry in the same solid fully disordered, at high temperature, and isn't the crystal's.", "An elastically stable crystal can still have unstable vibrations.", "The values leave out spin–orbit coupling.", "The remaining notes are on the crystal's structure and ground state.", "The gap in r²SCAN is typically 20 to 30% too narrow, by our tests."], "values": {"bulk_modulus_GPa": 105, "shear_modulus_GPa": 34.4, "young_modulus_GPa": 93.0, "poisson_ratio": 0.35, "elastically_stable": true, "elastic_constants_GPa": {"C11": 162, "C12": 79.4, "C13": 90.8, "C22": 195, "C23": 74.4, "C33": 120, "C44": 48.0, "C55": 25.6, "C66": 30.4}, "density_g_per_cm3": 7.26, "hydrostatic_bulk_modulus_GPa": 103, "bulk_modulus_bounds_GPa": [103, 107], "shear_modulus_bounds_GPa": [32.4, 36.3], "universal_anisotropy_index": 0.64, "bulk_over_shear_modulus": 3.06, "young_moduli_along_x_y_z_GPa": [89.7, 143, 63.3], "linear_compressibilities_along_x_y_z_per_TPa": [2.05, 2.23, 5.4], "longitudinal_sound_speed_km_per_s": 4.56, "transverse_sound_speed_km_per_s": 2.18, "mean_sound_speed_km_per_s": 2.45, "debye_temperature_K": 312, "minimum_lattice_thermal_conductivity_W_per_m_K": 0.91}, "structure": {"cell": {"a": 7.138, "b": 3.605, "c": 21.87}, "sites": [["Hg", "4c", 0.0339, 0.25, 0.1276], ["Hg", "4c", 0.227, 0.25, 0.7524], ["V", "4c", 0.0244, 0.25, 0.3819], ["V", "4c", 0.2954, 0.25, 0.9802], ["O", "4c", 0.0934, 0.25, 0.9456], ["O", "4c", 0.1262, 0.25, 0.4713], ["O", "4c", 0.2248, 0.25, 0.3416], ["O", "4c", 0.2564, 0.25, 0.0565], ["O", "4c", 0.3594, 0.25, 0.1719], ["O", "4c", 0.4714, 0.25, 0.9059], ["O", "4c", 0.4722, 0.25, 0.7014]], "relaxed_in": "r²SCAN", "starting_structure": "a measured one from the Crystallography Open Database"}, "ground_state": {"method": "r²SCAN", "program": "dft", "energy_above_hull_meV_per_atom": 0, "magnetic_order": "none"}, "run_times": {"this_property": ["r²SCAN relaxation in a fixed cell for the elastic constants, 7 runs (44 atoms, 36 k-points): from 17 s (1 step) to 1.9 min (8 steps) on 16 vCPUs, summing to 8.2 min."]}}